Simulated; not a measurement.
{"formula": "Ge2ON2", "space_group": "Cmc2_1", "property": "point defect", "of": {"defect": "Sb on Ge's site"}, "method": {"name": "r²SCAN supercell at one k-point, searched from several starting structures in PBEsol, relaxed in VASP, given its energies by single points in our DFT code, corrected for its size, and set against HSE06's band edges", "program": "VASP 6.6.1 for the supercells' structures, with our DFT code for their energies, our DFT code for the band edges and the permittivity, and pydefect 0.10.1 for the correction", "known_error": "Twenty donors' levels were 0.15 eV from measured ones on average, but the seven deeper than 0.1 eV were 0.4 off and the worst 1.4; formation energies were 0.5 eV off for Schottky and Frenkel pairs, nearly all in halides, and a like calculation of neutral oxygen vacancies was 0.8 eV off. All those tests but the oxygen vacancies' had VASP's energies for the supercells, and not our DFT code's. The cells weren't relaxed again in our DFT code, which would usually change the energies only slightly. A capture's relaxation and emission peak are more sensitive to that."}, "notes": ["Charges from +1 to −1 were calculated, in a supercell of 60 atoms whose images lie 9.8 Å apart. There, at one mean-value k-point, away from Γ, VASP relaxed twelve defect structures with PBEsol, and then, with r²SCAN, the best at each charge that the defect held. A relaxation stops, often at its first step in the second functional, once it is predicted to gain under 4 meV more in the first or 8 meV in the second, and that gain is counted. One that runs out of steps may have up to 50 meV left. The size correction (after Kumagai and Oba) uses a static permittivity of 6.6 to 7.6 by axis.", "The remaining notes are on the crystal's structure and ground state.", "The gap in r²SCAN is typically 20 to 30% too narrow, by our tests."], "caution": "Some of these results are doubtful; see the notes after them.", "structure": {"cell": {"a": 9.33, "b": 5.775, "c": 5.124}, "sites": [["Ge", "8b", 0.1751, 0.1542, 0], ["O", "4a", 0, 0.2404, 0.0817], ["N", "8b", 0.2083, 0.1283, 0.6508]], "relaxed_in": "r²SCAN", "starting_structure": "a measured one from the Crystallography Open Database"}, "values": {"host_band_gap_eV": 4.43, "stable_charges": [1, 0, -1], "transition_levels": [{"charges": "+1/0", "above_valence_band_eV": 3.2, "below_conduction_band_eV": 1.23}, {"charges": "0/-1", "above_valence_band_eV": 3.23, "below_conduction_band_eV": 1.2}], "formation_energy_with_fermi_level_at_valence_band_top_eV": {"+1": 0.1, "0": 3.31, "-1": 6.54}, "formation_energy_with_fermi_level_in_mid_gap_eV": 2.32, "growth_for_these_energies": {"chemical_potentials_from_elements_at_0_K_eV": {"Sb": 0.0, "Ge": 0.0}, "in_equilibrium_with": ["elemental Ge", "elemental Sb", "solid Ge₃N₄ from the Materials Project"]}, "unpaired_electrons": {"+1": 0, "0": 1, "-1": 0}, "capture_of_a_carrier": {"charge_before": 0, "captures": "hole", "zero_phonon_line_eV": 3.2, "relaxation_energy_eV": null, "mean_phonon_energy_meV": null, "huang_rhys_factor": null, "classical_barrier_to_nonradiative_capture_eV": null, "emission_peak_if_radiative_eV": null, "emission_width_at_300_K_eV": null}}, "ground_state": {"method": "r²SCAN", "program": "our DFT code", "energy_above_hull_meV_per_atom": 4, "magnetic_order": "none"}, "notes_on_the_results": {"notes": ["Aligned by the mean electrostatic potential, HSE06's valence-band top lies 0.64 eV below r²SCAN's, and its conduction-band bottom 0.34 eV above r²SCAN's, whose gap is 3.45 eV with the supercell's settings. Unless it is said below, a deep level stays put while those edges move, so its depth changes by that edge's shift.", "The formation energies and levels are from single points in our DFT code with r²SCAN, at the same k-point, on the structures that VASP relaxed: the perfect cell's and the defect's at charges of +1, 0 and −1. The elements' energies are our DFT code's too, as the chemical potentials are. The structures, the spins, the orbitals that decide which states count and the relaxation that follows a capture are VASP's. So are r²SCAN's own gap and band edges above, and the energy by which the perfect crystal traps a carrier, which therefore compares only roughly with the energies here.", "At a charge of +1, it has 1 O at 1.89 Å and 3 N at 1.96 Å, where Ge had 1 O at 1.76 Å and 3 N at 1.83 Å. At a charge of 0, with one unpaired electron and 87% of the atoms' spin on one Sb, one O and two N, it has 1 O at 2.00 Å and 3 N at 2.04 Å, where Ge had 1 O at 1.76 Å and 3 N at 1.83 Å, and lies 0.3 Å off the site. At a charge of −1, it has 3 N at 2.10 to 2.14 Å and 1 O at 2.15 Å, where Ge had 1 O at 1.76 Å and 3 N at 1.83 Å, and lies 0.5 Å off the site, and one O atom has moved 1.1 Å off its site.", "By these energies the crystal can't form from N₂ and O₂ at 1000 K and 1 bar (−1.03 eV for N and −1.10 eV for O), so, of the growths that its competing phases allow, the one that needs the least of those gases is taken, whether or not it is the best. These energies put the crystal 4 meV per atom above its competing phases of other formulas, which is within the functional's error, so it is taken as level with them, which narrows the chemical potentials' range or fixes them.", "At a charge of 0 the defect can capture a hole from the valence-band top, which frees 3.20 eV. The energy that the atoms then give to phonons is too sensitive to the small forces that were left on the initial structure, so it isn't given, and nor is what follows from it. Any error in HSE06's gap passes into these energies. The hole is taken from its band's edge, though by this method it first traps itself in this crystal, by 0.40 eV, which would lower the zero-phonon line by as much.", "The charge 0 is stable by only 0.01 eV, which is within this method's error, so it may not be stable at all. Only the nearest neighbours are listed, so longer bonds may be left out. HSE06 often makes so wide a gap too narrow, by a few tenths of an eV or, in the widest, by over 2 eV, so levels may lie further from one edge or both than is given, and one just inside the true gap may be missed. The edges' error also passes into the formation energies of charged states, and of those with a shallow or localised carrier.", "The remaining notes are on the crystal's structure and ground state.", "Only estimates put some other structures of this formula higher, so one may still be lower. They rest partly on a stored DFT result in VASP's r²SCAN, shifted by a fit to the scale of our DFT code's r²SCAN, and partly on structures that a learned potential relaxed, and DFT didn't."]}, "run_times": {"this_property": ["Our DFT code, r²SCAN single point, 5 runs: from 11 s (10 atoms, 72 k-points) to 37 s (60 atoms, 1 k-point, spin-polarised) on 4 vCPUs, summing to 2.1 min.", "Our DFT code, HSE06 single point with band energies (10 atoms, 48 k-points, bands at 2 k-points): 41 s on 16 vCPUs (AMD EPYC).", "Our DFT code, r²SCAN single point with band energies (10 atoms, 180 k-points, bands at 4 k-points): 15 s on 4 vCPUs (AMD EPYC).", "Our DFT code, r²SCAN DFPT Γ-point phonons, permittivity and Born charges with their ground state (10 atoms, 72 k-points, further k-points of its own for the field's response): 11 s on 16 vCPUs (AMD EPYC).", "pydefect, finite-size charge corrections, 13 runs: 2 to 3 s each on 4 vCPUs (Intel Xeon), summing to 31 s.", "Its runs, timed or not, include those on the perfect crystal, and any on an element, but not those behind its hull of competing phases."]}}